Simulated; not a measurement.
{"film": "organosilicate glass (SiCOH) with CH₂ as a quarter of its bridges", "guest": "Ru", "method": "Plane-wave PAW DFT in our DFT code, at Γ, in fixed periodic cells with one added atom of the guest. Many starts were proposed by a learned potential, and r²SCAN found every structure here, with a cutoff of 330 eV, coarse grids and a held total spin. Energies are single points at those structures, with a free spin and the program's search for lower electronic states, in r²SCAN, r²SCAN+rVV10 and PBEsol at 570 eV, and in HSE06 and DD-PBE0 at 510 eV. (The cutoffs are smooth, and the program's warnings quote their upper ends, 10% higher.) Another method may prefer another site, spin or path than r²SCAN's. DD-PBE0 is PBE0 with 1/ε∞ of exact exchange, here 0.44. A full shell with a wide gap was tested for a magnetic state only in r²SCAN. There is no spin–orbit coupling, and no thermal or zero-point term. A cell's highest filled and lowest empty Kohn–Sham levels are given where they lie at the guest, shifted for its images, which can put them outside the gap.", "cells": "The film is modelled by 5 periodic cells, with no surface, which were chosen from 12 for a low energy and a wide gap. Each was built from chosen groups, with no dangling bond, by Wooten, Winer and Weaire's bond switching on our own rough springs, at a chosen 1.75 g/cm³, so its chemistry is assumed, and a deposited film has more defects. The learned potential PET-MAD-S 1.6 then relaxed each, with or without a brief anneal, and kept whichever of 50 or more local disturbances lowered it, and r²SCAN+rVV10 relaxed it to zero stress. This record uses 3 of them.", "check_against_measurements": "We found no measured energy of solution or charge level to check these against. Ten ions' bonds in silica, two silicate glasses and As₂Se₃ were a mean of 3.7% from those in X-ray absorption, and mostly too long, which missed our mark of 3%. The measured ions have compensating charges nearby, which these lack, and six are in a glass of another composition.", "known_errors": "Cells scatter by a median 0.14 eV, and in 10 trials another seed's first search moved the stablest energy by a mean of 0.15 eV (each about 6% of a typical one), and at worst by 0.65 eV. In cells four times as large, 9 energies at charge +1 moved by a mean of 0.02 eV (about 1%), 16 at +2 by 0.10 eV (2%), and 10 at higher charges by 0.25 eV (5%), and at worst by 0.53 eV. About a tenth of charged sites have a potential that is centred away from the guest, and can be further off. VASP's r²SCAN, at the same structures, differed from 21 energies of solution by a mean of 0.04 eV (1.5%). A search twice as hard found a site over 0.1 eV lower for 16 of 81 charges, and ended that much higher for 3. Real films have rarer and deeper sites, and other defects, than a few small cells do, and their density may differ.", "film_alone": {"atoms_in_a_cell": {"Si": 32, "C": 16, "O": 48, "H": 32}, "density_g_per_cm3": 1.85, "r²SCAN_permittivity_at_Γ_as_a_median_of_three_cells": {"static": 3.51, "optical": 2.25}, "gap_at_Γ_eV": {"r²SCAN": 5.6, "r²SCAN+rVV10": 5.43, "PBEsol": 5.04, "HSE06": 6.34, "DD-PBE0": 8.67}}, "definitions": "An energy of solution is that of moving one atom from its own crystal (hcp Ru, relaxed in each semilocal method on a dense mesh), or from the vacuum, to the lowest site found in a cell. Any electrons go to or from the middle of that method's gap. A real contact sets another Fermi level, and each eV higher adds the charge × 1 eV, so a negative energy needn't mean that the metal dissolves. A charge is the whole cell's, and needn't be the guest's oxidation state. Its images are corrected by Kumagai and Oba's scheme. Charges from −1 to +3 were tried. A learned potential relaxed over 100 starts in a cell, in its voids and its bonds, and at each charge r²SCAN relaxed the lowest few and some others. In cell 2 r²SCAN also started from low sites found there for Ir. The guest replaces no atom, so a slow reaction with the film could end lower. A charge has values only if r²SCAN leaves no loose electron, hole or spin in the film in at least half of the cells, though the film's own bonds may take up or give a pair of electrons. A level under 0 or over the gap lies in a band. Two of the film's atoms count as bonded up to 0.33 Å over their covalent radii's sum, unless both are Si, Ge, B or P and they share two or more N, O or C neighbours. A bond is listed as broken or made only if their distance also changes by over 0.5 Å, and a metal's contacts with metals, Si or Ge aren't listed.", "stablest_charge_at_mid-gap": {"r²SCAN": "0", "r²SCAN+rVV10": "0", "PBEsol": "0", "HSE06": "0", "DD-PBE0": "+1"}, "its_mean_energy_of_solution_eV": {"from_its_crystal": {"r²SCAN": 4.31, "r²SCAN+rVV10": 4.36, "PBEsol": 4.88}, "from_the_free_atom": {"r²SCAN+rVV10": -2.31, "PBEsol": -2.89, "DD-PBE0": -1.23}}, "references'_moments_μB": {"the_free_atom": 4.0}, "mean_charge_levels_over_the_valence_edge_eV": {"r²SCAN": {"+3/+2": -1.31, "+2/+1": 0.31, "+1/0": 2.0, "0/−1": 3.62}, "r²SCAN+rVV10": {"+3/+2": -1.3, "+2/+1": 0.33, "+1/0": 2.0, "0/−1": 3.6}, "PBEsol": {"+3/+2": -0.83, "+2/+1": 0.23, "+1/0": 1.05, "0/−1": 3.13}, "HSE06": {"+3/+2": -0.91, "+2/+1": 0.85, "+1/0": 2.83, "0/−1": 4.31}, "DD-PBE0": {"+3/+2": 0.15, "+2/+1": 2.15, "+1/0": 4.8, "0/−1": 5.81}}, "methods_agree_on": {"the_stablest_charge": false, "the_sign_from_its_crystal": true, "the_sign_from_the_free_atom": true}, "by_charge": {"−1": {"mean_from_its_crystal_eV": {"r²SCAN": 5.13, "r²SCAN+rVV10": 5.25, "PBEsol": 5.48}, "r²SCAN_lowest_sites": {"cell 2": {"from_its_crystal_eV": 4.62, "charge_correction_in_that_eV": 0.44, "film's_bonds_changed": {"broken": {"Si–C": 2, "C–H": 1}, "made": {"C–H": 1}}, "neighbours_Å": "C 2.04, Si 2.24, C 2.26, Si 2.33", "guest's_Bader_charge_e": -0.45, "cell's_moment_μB": 1.0, "guest's_Hirshfeld_moment_μB": 0.82, "highest_filled_level": {"over_the_film's_valence_edge_eV": 3.26, "share_on_the_guest": 0.69}, "lowest_empty_level": {"over_the_film's_valence_edge_eV": 4.5, "share_on_the_guest": 0.67}}}}, "0": {"mean_from_its_crystal_eV": {"r²SCAN": 4.31, "r²SCAN+rVV10": 4.36, "PBEsol": 4.88}, "r²SCAN_lowest_sites": {"cell 1": {"film's_bonds_changed": {"broken": {"Si–C": 2}}, "neighbours_Å": "C 1.82, Si 2.23, Si 2.30, O 2.47", "guest's_Bader_charge_e": -0.48, "cell's_moment_μB": 0, "highest_filled_level": {"over_the_film's_valence_edge_eV": 1.79, "share_on_the_guest": 0.76}, "lowest_empty_level": {"over_the_film's_valence_edge_eV": 3.81, "share_on_the_guest": 0.45}}, "cell 2": {"from_its_crystal_eV": 4.35, "film's_bonds_changed": {"broken": {"Si–C": 1}}, "neighbours_Å": "C 2.04, Si 2.25, O 2.62", "guest's_Bader_charge_e": 0.03, "cell's_moment_μB": 2.0, "guest's_Hirshfeld_moment_μB": 1.87, "highest_filled_level": {"over_the_film's_valence_edge_eV": 2.18, "share_on_the_guest": 0.79}, "lowest_empty_level": {"over_the_film's_valence_edge_eV": 3.57, "share_on_the_guest": 0.8}}}}, "+1": {"mean_from_its_crystal_eV": {"r²SCAN": 5.11, "r²SCAN+rVV10": 5.07, "PBEsol": 6.34}, "r²SCAN_lowest_sites": {"cell 1": {"charge_correction_in_that_eV": 0.41, "film's_bonds_changed": "none", "neighbours_Å": "H 2.18, O 2.36, O 2.43, O 2.45", "guest's_Bader_charge_e": 0.78, "cell's_moment_μB": 3.0, "guest's_Hirshfeld_moment_μB": 2.7, "highest_filled_level": {"over_the_film's_valence_edge_eV": 1.48, "share_on_the_guest": 0.86}, "lowest_empty_level": {"over_the_film's_valence_edge_eV": 3.13, "share_on_the_guest": 0.83}}, "cell 2": {"from_its_crystal_eV": 5.42, "charge_correction_in_that_eV": 0.42, "film's_bonds_changed": "none", "neighbours_Å": "O 2.43, O 2.44, O 2.47, O 2.51", "guest's_Bader_charge_e": 0.79, "cell's_moment_μB": 3.0, "guest's_Hirshfeld_moment_μB": 2.77, "highest_filled_level": {"over_the_film's_valence_edge_eV": 1.19, "share_on_the_guest": 0.89}, "lowest_empty_level": {"over_the_film's_valence_edge_eV": 2.73, "share_on_the_guest": 0.87}}, "cell 3": {"charge_correction_in_that_eV": 0.43, "film's_bonds_changed": "none", "neighbours_Å": "O 2.33, O 2.37, O 2.54, O 2.72", "guest's_Bader_charge_e": 0.79, "cell's_moment_μB": 3.0, "guest's_Hirshfeld_moment_μB": 2.74, "highest_filled_level": {"over_the_film's_valence_edge_eV": 1.45, "share_on_the_guest": 0.87}, "lowest_empty_level": {"over_the_film's_valence_edge_eV": 3.13, "share_on_the_guest": 0.77}}}}, "+2": {"mean_from_its_crystal_eV": {"r²SCAN": 7.59, "r²SCAN+rVV10": 7.46, "PBEsol": 8.63}, "r²SCAN_lowest_sites": {"cell 1": {"charge_correction_in_that_eV": 1.67, "film's_bonds_changed": "none", "guest's_Bader_charge_e": 1.35, "cell's_moment_μB": 4.0, "guest's_Hirshfeld_moment_μB": 3.42, "highest_filled_level": {"over_the_film's_valence_edge_eV": -1.67, "share_on_the_guest": 0.75}, "lowest_empty_level": {"over_the_film's_valence_edge_eV": -0.39, "share_on_the_guest": 0.85}}, "cell 2": {"from_its_crystal_eV": 8.14, "charge_correction_in_that_eV": 1.73, "film's_bonds_changed": "none", "neighbours_Å": "O 2.24, O 2.25, O 2.38, O 2.52", "guest's_Bader_charge_e": 1.38, "cell's_moment_μB": 4.0, "guest's_Hirshfeld_moment_μB": 3.47, "lowest_empty_level": {"over_the_film's_valence_edge_eV": -0.85, "share_on_the_guest": 0.85}}, "cell 3": {"charge_correction_in_that_eV": 1.74, "film's_bonds_changed": "none", "neighbours_Å": "O 2.26, O 2.32, O 2.38, O 2.44, O 2.52", "guest's_Bader_charge_e": 1.38, "cell's_moment_μB": 4.0, "guest's_Hirshfeld_moment_μB": 3.47, "lowest_empty_level": {"over_the_film's_valence_edge_eV": -0.46, "share_on_the_guest": 0.84}}}}, "+3": {"mean_from_its_crystal_eV": {"r²SCAN": 11.7, "r²SCAN+rVV10": 11.48, "PBEsol": 11.98}, "r²SCAN_lowest_sites": {"cell 1": {"charge_correction_in_that_eV": 3.69, "film's_bonds_changed": {"broken": {"Si–C": 1}}, "neighbours_Å": "C 2.04, O 2.12, O 2.25, O 2.38", "guest's_Bader_charge_e": 1.36, "cell's_moment_μB": 3.0, "guest's_Hirshfeld_moment_μB": 2.67, "lowest_empty_level": {"over_the_film's_valence_edge_eV": -1.64, "share_on_the_guest": 0.8}}, "cell 2": {"from_its_crystal_eV": 12.33, "charge_correction_in_that_eV": 3.34, "film's_bonds_changed": "none", "neighbours_Å": "O 1.98, H 2.01, O 2.11, O 2.12, O 2.15, O 2.32", "guest's_Bader_charge_e": 1.29, "cell's_moment_μB": 1.0, "guest's_Hirshfeld_moment_μB": 0.31, "highest_filled_level": {"over_the_film's_valence_edge_eV": -2.26, "share_on_the_guest": 0.4}, "atoms_within_3.6_Å_of_the_guest_xyz": "O 1.85 -0.70 -0.07; H -1.92 0.56 0.09; O -0.85 -1.60 1.08; O 0.46 1.12 1.74; O -0.16 -1.03 -1.88; O 1.53 1.69 -0.42; C -2.36 -0.21 -0.62; Si -1.65 -0.30 -2.36; Si 2.77 0.59 -0.69; Si -2.15 -1.97 0.07; Si 1.31 2.43 1.08; Si 2.09 -2.33 0.24; Si 0.08 -2.15 2.38; Si -0.09 -2.71 -1.75; Si -0.04 0.72 3.30; O 1.15 -3.10 -0.81; O 1.52 -2.54 1.74; O -1.19 1.08 -3.04; H -3.38 0.18 -0.66; O 0.23 -0.88 3.35; O -1.51 -3.00 -1.02"}, "cell 3": {"charge_correction_in_that_eV": 3.75, "film's_bonds_changed": {"broken": {"Si–C": 1}, "made": {"Si–O": 1}}, "guest's_Bader_charge_e": 1.24, "cell's_moment_μB": 3.0, "guest's_Hirshfeld_moment_μB": 2.39, "lowest_empty_level": {"over_the_film's_valence_edge_eV": -1.11, "share_on_the_guest": 0.76}, "atoms_within_3.6_Å_of_the_guest_xyz": "C -1.63 0.33 -1.03; O -0.12 0.96 1.81; O 1.00 -1.07 -1.54; O 2.23 0.63 -0.25; O 0.01 -1.57 1.85; H -2.18 -0.61 -1.07; H -2.23 1.11 -0.54; Si 2.03 0.25 -1.86; Si 0.61 -0.30 2.71; Si -0.90 0.87 -2.73; O -0.07 -3.05 -0.25; C 0.90 1.40 -2.71; O 2.17 -0.17 2.32; Si 0.76 -2.71 -1.57; Si 3.19 0.15 1.06; Si 0.35 -3.10 1.33; Si 0.16 2.64 2.17; H 0.96 2.42 -2.30; H 1.64 3.16 0.24"}}}}, "doubts": ["Some of these results are doubtful; see the notes after them."], "notes_on_the_results": {"doubts": ["At charge 0, the cells' sites rank quite differently in PBEsol and DD-PBE0 than in r²SCAN, so the mean there is probably too high, and its levels unsure.", "At charge +3 in cell 2, in HSE06 and DD-PBE0, a hole lies in the film, or in a new bond between its anions.", "At charge +3 in cell 2, the program questions the state or energy in HSE06 (gap_may_close).", "At charge +3 in cell 2, the program questions the state or energy in DD-PBE0 (unconfirmed_state).", "At charge +3 in cell 2, the charge may only just stay at the guest, as it didn't in the search's first look, which can have been at another site.", "At charge +3, the cells' sites rank quite differently in PBEsol than in r²SCAN, so the mean there is probably too high, and its levels unsure."]}, "run_times": ["the guest's starting places, by geometry alone, 3 runs: 21 s each on 4 vCPUs (Intel Xeon).", "relaxations with a learned potential, and not DFT, 30 runs (129 atoms): 6 to 29 s each on one shared H100.", "relaxations at each charge, in r²SCAN at the searches' cutoff, in our DFT code, 3 runs (129 atoms): 409 to 465 s each on one H200.", "single points in r²SCAN, then r²SCAN+rVV10, then PBEsol, with the search for lower states, in our DFT code, 18 runs (128 to 129 atoms): 62 to 980 s each on 8 vCPUs (AMD EPYC, AMD EPYC 9755, Intel Xeon).", "single points in HSE06, then DD-PBE0, with the search for lower states, in our DFT code, 17 runs (128 to 129 atoms): 14 to 100 s each on one H200.", "relaxations of the film with the guest taken out, in r²SCAN at the searches' cutoff, in our DFT code, 4 runs (128 atoms): 266 to 643 s each on 4 vCPUs (AMD EPYC, AMD EPYC 9755).", "relaxations at each charge, in r²SCAN at the searches' cutoff, in our DFT code, 5 runs (129 atoms): 299 to 657 s each on 4 vCPUs (AMD EPYC 9755).", "single points in HSE06, then DD-PBE0, with the search for lower states, in our DFT code (129 atoms): 48 s on one H100.", "the free atom in r²SCAN, in our DFT code (1 atoms): 29 s on 8 vCPUs (AMD EPYC).", "the free atom in r²SCAN+rVV10, in our DFT code (1 atoms): 34 s on 8 vCPUs (AMD EPYC).", "the free atom in PBEsol, in our DFT code (1 atoms): 9 s on 8 vCPUs (AMD EPYC).", "the free atom in HSE06, in our DFT code (1 atoms): 70 s on 8 vCPUs (AMD EPYC).", "the free atom in DD-PBE0, in our DFT code (1 atoms): 159 s on 8 vCPUs (Intel Xeon).", "the guest's own crystal, relaxed in r²SCAN, in our DFT code (2 atoms): 16 s on 8 vCPUs (AMD EPYC).", "the guest's own crystal, relaxed in r²SCAN+rVV10, in our DFT code (2 atoms): 17 s on 8 vCPUs (AMD EPYC).", "the guest's own crystal, relaxed in PBEsol, in our DFT code (2 atoms): 9 s on 8 vCPUs (AMD EPYC)."]}